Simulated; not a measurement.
{"formula": "Ba7Sn3N2", "space_group": "Cmmm", "property": "orbital make-up of the electronic states", "method": {"name": "r²SCAN, with Löwdin's projections of the states", "program": "our DFT code", "known_error": "In our tests on 61 crystals, our DFT code and VASP agreed within 0.05 eV on a centre and 1 point on a share nine times in ten, but another choice of orbitals often changes a share by 10 to 60% of itself, and typically moves a centre by 0.1 eV, or by 0.3 for an early metal's d and 0.7 for a metal's p."}, "notes": ["Our DFT code projects the states on free atoms' orbitals, made orthogonal by Löwdin's method, and our own script averages over energy, so counts and shares are approximate.", "A shell's centre is the mean energy of the middle 80% of its filled states, over all its element's atoms, and its marks are the means around their 10% and 90% points. Its count includes its share of the bonds, so a formally empty shell has one too.", "What a shell has below the lowest energy that is counted, as in the 2s bands of N, O and F, is left out, so its count can be short.", "Energies are from the Fermi level, and states are counted down to −12 eV, or −17 for Ba 5p and Sn 5s. A shell may have gaps between its marks, so its centre is a mean and needn't be a level. Weight in a distant band can pull a mark far out, and the centre too.", "Densities of states are of both spins, and are converged to about 5%, except beside narrow peaks and in dips. Those at the Fermi level are averaged over about 0.1 eV, so beside a steep edge they take in its tail.", "The rest of the states lies in shells that aren't named, such as most elements' outer s, or in no orbital, as between the atoms. Most metals' empty p shells aren't projected on, so their neighbours' counts and shares take in part of that weight.", "The empty d shell of Ba is projected on for the shares, and not for the counts.", "The d shell of Ba is wide enough to take in part of the neighbours' states, so its weight at the Fermi level can be too high.", "These states are calculated without spin–orbit coupling, which would split Ba 5p and Sn 5p."], "caution": "The crystal's structure or ground state is in some doubt; see the notes after the results.", "values": {"filled_shells": {"Ba 5p": {"electrons_per_atom": 6.0, "centre_eV": -13.67, "lower_mark_eV": -14.4, "upper_mark_eV": -12.7}, "Sn 5s": {"electrons_per_atom": 1.7, "centre_eV": -6.55, "lower_mark_eV": -7.7, "upper_mark_eV": -5.6}, "Sn 5p": {"electrons_per_atom": 3.7, "centre_eV": -1.17, "lower_mark_eV": -2.3, "upper_mark_eV": -0.5}, "N 2p": {"electrons_per_atom": 4.8, "centre_eV": -1.36, "lower_mark_eV": -2.1, "upper_mark_eV": -0.6}}, "states_at_the_fermi_level_per_eV_per_atom": 0.11, "mean_states_per_eV_per_atom_in_ranges_from_the_fermi_level": {"−1.5 to 0 eV": 0.91, "−0.3 to 0 eV": 0.13, "0 to 0.3 eV": 0.12, "0 to 1.5 eV": 0.39}, "shares_at_the_fermi_level_percent": {"Sn 5p": 49, "Ba 5d": 31, "N 2p": 8, "Sn 5s": 4, "the rest": 8}, "states_at_the_fermi_level_per_eV_per_atom_of_its_element": {"Ba 5d": 0.058, "Sn 5s": 0.019, "Sn 5p": 0.21, "N 2p": 0.053}}, "structure": {"cell": {"a": 5.351, "b": 26.824, "c": 5.688}, "sites": [["Ba", "2a", 0, 0, 0], ["Ba", "4i", 0, 0.2015, 0], ["Ba", "4i", 0, 0.4049, 0], ["Ba", "4j", 0, 0.1039, 0.5], ["Sn", "2c", 0.5, 0, 0.5], ["Sn", "4j", 0, 0.2873, 0.5], ["N", "4i", 0, 0.1083, 0]], "relaxed_in": "r²SCAN", "starting_structure": "a calculated one from the Alexandria database"}, "ground_state": {"method": "r²SCAN", "program": "our DFT code", "energy_above_hull_meV_per_atom": 26, "magnetic_order": "none"}, "notes_on_the_results": {"notes": ["Within 1.5 eV of the Fermi level the density of states, per eV and atom and averaged over about 0.1 eV, is highest (1.60) at −0.75 eV. It stays above half of that from −1.43 to −0.43 eV. Within 1.5 eV of the Fermi level it is lowest (0.099) at −0.05 eV.", "The remaining notes are on the crystal's structure and ground state.", "The ground state's bands, in r²SCAN, touch or overlap only slightly, and that functional can close a real gap."]}, "run_times": {"this_property": ["Our DFT code, r²SCAN single point with density of states, 2 runs (12 atoms, 294 k-points, 2,028-point k-mesh for the density of states): 81 to 91 s each on 16 vCPUs (AMD EPYC).", "Of these, the runs added for the analysis of the shells (methods run: r²SCAN) used 24 vCPU-minutes.", "Of these, the runs added for the analysis of the Fermi level (methods run: r²SCAN) used 22 vCPU-minutes.", "A calculation may also rest on runs that weren't added for it."]}}